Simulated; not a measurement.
{"formula": "Sr2NiRhZn6", "space_group": "Fm-3m", "property": "Bader charges", "method": {"name": "r²SCAN, with Bader's analysis of the density", "program": "our DFT code", "known_error": "In our tests on over 100 crystals, our DFT code's and VASP's mean charges of an element differed by 0.01 e in the median, and by about 0.3 e at most, in perchlorates, where our DFT code's match a calculation with all the electrons."}, "notes": ["A Bader charge is not an oxidation state: in a salt it's usually smaller, and in an alloy it also counts how the atoms share the space.", "Our own script averages the atoms' charges, and gives any maximum of the density on a bond between two like atoms of a non-metal or metalloid to those atoms.", "Electrons between the atoms, as in an electride, count as an atom's unless the density has a maximum there."], "values": {"mean_charges_e": {"Sr": 1.4, "Ni": -0.75, "Rh": -1.15, "Zn": -0.15}, "mean_basin_volumes_Å3": {"Sr": 20.3, "Ni": 16.3, "Rh": 23.4, "Zn": 21.3}}, "structure": {"cell": {"a": 9.405}, "sites": [["Sr", "8c", 0.25, 0.25, 0.25], ["Ni", "4a", 0, 0, 0], ["Rh", "4b", 0.5, 0.5, 0.5], ["Zn", "24e", 0.2437, 0, 0]], "relaxed_in": "r²SCAN", "starting_structure": "a calculated one from the Alexandria database"}, "ground_state": {"method": "r²SCAN", "program": "our DFT code", "energy_above_hull_meV_per_atom": 46, "magnetic_order": "none"}, "run_times": {"this_property": ["Our DFT code, r²SCAN single point with Bader charges (10 atoms, 432 k-points): 31 s on 4 vCPUs (AMD EPYC)."]}}